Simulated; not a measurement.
{"formula": "Na2CdSnS4", "space_group": "I-4", "property": "spin–orbit splittings at the band edges", "method": {"name": "r²SCAN with spin–orbit coupling", "program": "dft", "known_error": "In our tests on 11 semiconductors with no atom heavier than tellurium, r²SCAN's split-off energies were typically 5% under the measured ones (in Carrier and Wei, arXiv:cond-mat/0403409), while its gaps are usually too narrow, and its spin splittings have had only one test against measurement (Sakano et al., arXiv:1205.3005)."}, "notes": ["The bands, and so the gap, were made self-consistent with spin–orbit coupling, with no atom moved.", "The remaining notes are on the crystal's structure and ground state.", "The gap in r²SCAN+rVV10 is typically 20 to 30% too narrow, by our tests."], "structure": {"cell": {"a": 6.538, "c": 9.685}, "sites": [["Na", "2a", 0, 0, 0], ["Na", "2c", 0, 0.5, 0.25], ["Cd", "2b", 0, 0, 0.5], ["Sn", "2d", 0, 0.5, 0.75], ["S", "8g", 0.2122, 0.2657, 0.6243]], "relaxed_in": "r²SCAN+rVV10", "starting_structure": "a calculated one from the Materials Project"}, "values": {"r²SCAN_gap_without_the_coupling_eV": 2.42, "r²SCAN_gap_with_the_coupling_eV": 2.42, "valence_top_at": "Γ", "conduction_bottom_at": "Γ", "valence_spin_splitting_meV": 0, "valence_spin_splitting_coefficient_α_eV_Å": "under 0.05", "conduction_spin_splitting_meV": 0, "conduction_spin_splitting_coefficient_α_eV_Å": "under 0.05"}, "ground_state": {"method": "r²SCAN+rVV10", "program": "dft", "energy_above_hull_meV_per_atom": 49, "magnetic_order": "none"}, "notes_on_the_results": {"notes": ["Without the coupling, neither edge is a threefold level that lies clear of the other bands, so no split-off energy is given.", "Spins at the valence edge: the band's two branches lie within 1 meV of each other. Near Γ they have no splitting that is linear in k, or one with a coefficient under 0.05 eV Å. The fit gives about 0.025, which is too small to be resolved here.", "Spins at the conduction edge: the band's two branches lie within 1 meV of each other. Near Γ they have no splitting that is linear in k, or one with a coefficient under 0.05 eV Å.", "The remaining notes are on the crystal's structure and ground state.", "The crystal's relaxation began in space group C2 with 8 atoms in the primitive cell, and ended within 0.03 Å of the higher symmetry of space group I-4."]}, "run_times": {"this_property": ["r²SCAN single point, 2 runs (8 atoms): 8 s (48 k-points) and 17 s (192 k-points) on 4 vCPUs (AMD EPYC).", "r²SCAN single point with band energies, 2 runs (8 atoms, 48 k-points): 14 s (bands at 5 k-points) and 18 s (bands at 109 k-points) on 4 vCPUs (AMD EPYC).", "r²SCAN+SOC single point with band energies (8 atoms, 48 k-points, with a search for the band edges over many further k-points): 24 s on 16 vCPUs (AMD EPYC).", "Together these used 10 vCPU-minutes."]}}